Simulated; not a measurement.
{"what": "Decomposition of Ir(MeCp)(cod) in the gas", "formula": "IrC14H19", "abbreviations": {"MeCp": "methylcyclopentadienyl, C6H7", "cod": "1,5-cyclooctadiene, C8H12"}, "about": "The first step by which one uncharged molecule falls into two, in the gas, which competes with atomic layer deposition. Routes of several steps, chains of radicals, reactions between molecules and those on surfaces weren't searched, and any of them can be far faster. The molecule is a precursor, a co-reactant or a possible by-product of a cycle that deposits a conductor, and may never have been made. Formulas show which atoms are joined, and no multiple bonds.", "method": {"program": "The DFT code, in Gaussian basis sets, with all electrons and scalar relativity (X2C), but for the values that are marked as in plane waves.", "search": "The learned potential OrbMol-v2 searched each species' shapes, conformers and spins. It also ranked the breaking of every bond outside a ring, and the usual eliminations, in which an atom or group moves through a ring of up to six to another that then leaves. It sought the saddles of up to six with low products. DFT followed the loss of each ligand from a metal, and what the potential found likeliest of the rest. Retro-ene steps, those that break two bonds of a ring, and most within one alkyl group weren't searched.", "structures": "The lowest few forms of each low spin, and the saddles, were relaxed in PBE0-D3(BJ), which also gave the harmonic vibrations. That used x2c-TZVPPall on C and H, and the energies' basis on other atoms.", "energies": "Single points on those structures, each with a search for lower electronic states, in x2c-TZVPPall (quadruple zeta from K on) with added diffuse functions, and with no counterpoise correction. Open shells are unrestricted, and so is a singlet where that lowers it. Each species has the spin that is lowest in ωB97M-V, which is the main method, and a saddle has the molecule's. ωB97M(2) is a double hybrid, which can fail badly for a partly filled d shell.", "CCSD(T)": "On restricted Hartree–Fock orbitals, in x2c-TZVPPall, plus MP2's change on going to x2c-QZVPPall with added diffuse functions. Hf to Hg instead have cc-pwCVTZ-PP and cc-pwCVQZ-PP, with core potentials. The valence is correlated, with any shells just under it. It isn't extrapolated to a complete basis.", "plane_waves": "Four functionals that are used on metals' surfaces are shown for comparison, and enter no rate. They are PAW single points on the same structures and spins, with 10 Å or more between periodic images, and cutoffs centred on 510 or 570 eV. RPBE has no dispersion, and optB88-vdW is close kin to rev-vdW-DF2, so their agreement shows little.", "thermal_terms": "An ideal gas of rigid rotors with unscaled harmonic vibrations, in one conformer. The entropy of modes under about 100 cm⁻¹ is damped by Grimme's formula. All the methods share these terms, and the spin–orbit shift.", "charges_and_bond_orders": "Intrinsic charges come from the DFT code's own form of intrinsic atomic orbitals, and bond orders are Wiberg–Mayer indices in similar orbitals.", "rates": "A channel with a saddle has transition-state theory's rate, with no tunnelling. One without is a rough ceiling, as no path was calculated: the equilibrium constant, times the rate at which its products would rejoin at every collision of hard spheres 5 Å across. That ceiling and kT/h cap every channel. A barrier to rejoining, a change of spin or the need to line up can make the real rate lower by powers of ten. Each is then slowed to 100 Pa of N2 by Lindemann and Hinshelwood's formula, with strong collisions and harmonic states. They're forward rates alone, and an error of 10 kJ/mol changes one 8-fold at 300 °C. The shared entropies' error can be tenfold too, and isn't in the spread."}, "check_against_measurements": "On 36 measured main-group bond enthalpies (nearly all to H, halogens or alkyls, and none of them to Ga or In), ωB97M-V is off by a mean of 10 kJ/mol (3.1%), and passes the marks that were set beforehand. A check on 9 measured activation energies (of β-hydride elimination from alkyls of B, Al and Ga, and of the decay of SiH4, Si2H6 and GeH4) missed its marks, as only 5 gave a saddle in PBE0. With ωB97M-V added for such saddles, 9 of the same cases give one, and ωB97M-V is off by a mean of 10 kJ/mol (6.3%), and most on Si2H6, whose saddle lies under its products. Its changes between like molecules are 83% off, and too few are clear for a verdict. On 30 measured transition metals' bond enthalpies (nearly all to F, Cl or methyl, and none of them to Zr or Hf), ωB97M-V is off by a mean of 18 kJ/mol (4.8%), and passes the marks that were set beforehand. On 25 measured binding enthalpies of neutral ligands (mostly CO on transition metals, and amines and ethers on group 13), ωB97M-V is off by a mean of 13 kJ/mol (12%), and misses the marks that were set beforehand. Those had too few cases like this molecule's fastest channel to check it. Against 5 measured rates of silanes' and aluminium alkyls' eliminations at high pressure, the rates were off by a mean factor of 18.1 in ωB97M-V, 19.8 in PBE0-D3(BJ) and 86.0 in r²SCAN-D4. As free-energy barriers, in ωB97M-V, 8 differences between them of over 0.2 eV (0.68 on average) were 29% off, and 100% had the right sign. So ωB97M-V missed our pass mark (tenfold, with differences under 50% off and 85% right in sign). No transition metal's rate was checked, nor the slowing at low pressure.", "searched": {"starts_of_the_molecule": 42, "channels_ranked_by_the_learned_potential": 17, "saddles_sought": 1, "saddles_that_it_found": 1}, "doubts": ["A cyclic diene can pass its hydrogens to the metal and on to another ligand, or lose them as H2, in several steps, which the total lacks.", "Some of these results are doubtful; see the notes after them."], "channels": [{"reaction": "Ir(MeCp)(cod) → Ir(cyclo[CH2CH2CHCHCH2CHCHCH])(MeCp) + H", "how": "a covalent bond breaks", "products_less_the_molecule": {"enthalpy_at_298_K_kJ_per_mol": {"ωB97M-V": 384.5, "PBE0-D3(BJ)": 367.9, "r²SCAN-D4": 359.4, "ωB97M(2)": 385.6}, "agreement": "They agree on its sign, and span 26 kJ/mol, or 7% of ωB97M-V's.", "the_same_in_plane_waves": {"rev-vdW-DF2": 371.3, "r²SCAN+rVV10": 359.6, "optB88-vdW": 367.6, "RPBE": 347.8}, "spin–orbit_shift_within_those_kJ_per_mol (self-consistent two-component PBE0's)": -0.4, "PBE0-D3(BJ)_entropy_at_298_K_and_1_bar_J_per_mol_K": 123}, "ceiling_on_the_forward_rate_at_300_°C": {"log10_per_s_in_100_Pa_of_N2": {"ωB97M-V": -17.9, "PBE0-D3(BJ)": -16.4, "r²SCAN-D4": -15.6, "ωB97M(2)": -18.0}, "in_ωB97M-V": {"at_high_pressure": {"log10_per_s": -17.9, "Arrhenius_energy_kJ_per_mol": 388, "log10_of_the_prefactor_per_s": 17.4}, "log10_of_the_share_of_10_Pa_of_this_reactant_that_this_step_alone_would_split_at_equilibrium": -12.2}}}, {"reaction": "Ir(MeCp)(cod) → IrH(cod) + cyclo[C(CH2)CHCHCHCH]", "how": "H moves from C to Ir through a ring of 5 atoms, and the bond between that Ir and C breaks", "products_less_the_molecule": {"enthalpy_at_298_K_kJ_per_mol": {"ωB97M-V": 371.0, "PBE0-D3(BJ)": 368.2, "r²SCAN-D4": 346.3, "ωB97M(2)": 393.4, "CCSD(T)": 360.9}, "agreement": "They agree on its sign, and span 47 kJ/mol, or 13% of ωB97M-V's.", "the_same_in_plane_waves": {"rev-vdW-DF2": 326.5, "r²SCAN+rVV10": 351.9, "optB88-vdW": 312.4, "RPBE": 263.0}, "spin–orbit_shift_within_those_kJ_per_mol (self-consistent two-component PBE0's)": -2.5, "PBE0-D3(BJ)_entropy_at_298_K_and_1_bar_J_per_mol_K": 190}, "saddle": {"notes": "It's the lowest of 24 tries with the learned potential, refined in PBE0-D3(BJ). It was followed downhill to both sides in PBE0-D3(BJ). In ωB97M-V's enthalpy it lies below the separate products.", "over_the_molecule": {"enthalpy_at_298_K_kJ_per_mol": {"ωB97M-V": 330.4, "PBE0-D3(BJ)": 308.5, "r²SCAN-D4": 295.9, "ωB97M(2)": 324.9, "CCSD(T)": 321.8}, "agreement": "They agree on its sign, and span 35 kJ/mol, or 10% of ωB97M-V's.", "the_same_in_plane_waves": {"rev-vdW-DF2": 281.9, "r²SCAN+rVV10": 295.7, "optB88-vdW": 288.6, "RPBE": 287.3}, "spin–orbit_shift_within_those_kJ_per_mol (self-consistent two-component PBE0's)": -0.5, "PBE0-D3(BJ)_entropy_at_298_K_and_1_bar_J_per_mol_K": -8}, "in_PBE0-D3(BJ)": {"imaginary_wavenumber_cm⁻¹": 1685, "breaking": [{"bond": "C–H", "length_Å": 1.752, "PBE0_order": 0.16}, {"bond": "Ir–C", "length_Å": 2.192, "PBE0_order": 0.34}], "forming": [{"bond": "Ir–H", "length_Å": 1.746, "PBE0_order": 0.41}], "atoms_Å": "Ir 0.000 0.000 0.000; C 2.145 -2.329 0.646; H 3.199 -2.089 0.660; H 1.199 -1.225 -0.331; H 1.859 -3.363 0.522; C 1.242 -1.450 1.298; C -0.198 -1.619 1.464; H -0.725 -2.541 1.275; C -0.767 -0.446 2.074; H -1.796 -0.330 2.376; C 0.246 0.521 2.174; H 0.142 1.520 2.569; C 1.456 -0.045 1.628; H 2.415 0.447 1.594; C 1.062 0.955 -1.571; H 2.123 0.973 -1.344; C 0.260 1.916 -0.885; H 0.789 2.583 -0.209; C -1.022 2.491 -1.438; H -0.809 3.231 -2.222; H -1.510 3.040 -0.629; C -1.969 1.404 -1.942; H -1.834 1.234 -3.012; H -3.003 1.733 -1.823; C -1.772 0.097 -1.192; H -2.628 -0.226 -0.607; C -0.914 -0.941 -1.664; H -1.207 -1.958 -1.418; C -0.080 -0.839 -2.917; H 0.608 -1.687 -2.917; H -0.710 -0.952 -3.809; C 0.726 0.455 -2.966; H 0.189 1.234 -3.512; H 1.653 0.290 -3.518"}}, "forward_rate_at_300_°C": {"log10_per_s_in_100_Pa_of_N2": {"ωB97M-V": -17.4, "PBE0-D3(BJ)": -15.4, "r²SCAN-D4": -14.2, "ωB97M(2)": -16.9, "CCSD(T)": -16.6}, "in_ωB97M-V": {"at_high_pressure": {"log10_per_s": -17.4, "Arrhenius_energy_kJ_per_mol": 337, "log10_of_the_prefactor_per_s": 13.4}, "log10_of_the_share_of_10_Pa_of_this_reactant_that_this_step_alone_would_split_at_equilibrium": -9.8}}}, {"reaction": "Ir(MeCp)(cod) → Ir(cod) + MeCp", "how": "a ligand leaves the metal", "products_less_the_molecule": {"enthalpy_at_298_K_kJ_per_mol": {"ωB97M-V": 476.9, "PBE0-D3(BJ)": 461.8, "r²SCAN-D4": 444.4, "ωB97M(2)": 512.2, "CCSD(T)": 481.8}, "agreement": "They agree on its sign, and span 68 kJ/mol, or 14% of ωB97M-V's.", "the_same_in_plane_waves": {"rev-vdW-DF2": 434.7, "r²SCAN+rVV10": 447.9, "optB88-vdW": 420.8, "RPBE": 360.2}, "spin–orbit_shift_within_those_kJ_per_mol (self-consistent two-component PBE0's)": -5.2, "PBE0-D3(BJ)_entropy_at_298_K_and_1_bar_J_per_mol_K": 217}, "ceiling_on_the_forward_rate_at_300_°C": {"log10_per_s_in_100_Pa_of_N2": {"ωB97M-V": -22.3, "PBE0-D3(BJ)": -20.9, "r²SCAN-D4": -19.3, "ωB97M(2)": -25.5, "CCSD(T)": -22.7}, "in_ωB97M-V": {"at_high_pressure": {"log10_per_s": -22.3, "Arrhenius_energy_kJ_per_mol": 477, "log10_of_the_prefactor_per_s": 21.2}, "log10_of_the_share_of_10_Pa_of_this_reactant_that_this_step_alone_would_split_at_equilibrium": -14.0}}}, {"reaction": "Ir(MeCp)(cod) → Ir(MeCp) + cod", "how": "a ligand leaves the metal", "products_less_the_molecule": {"enthalpy_at_298_K_kJ_per_mol": {"ωB97M-V": 490.4, "PBE0-D3(BJ)": 502.6, "r²SCAN-D4": 493.4, "ωB97M(2)": 536.9, "CCSD(T)": 509.3}, "agreement": "They agree on its sign, and span 47 kJ/mol, or 9% of ωB97M-V's.", "the_same_in_plane_waves": {"rev-vdW-DF2": 494.9, "r²SCAN+rVV10": 499.4, "optB88-vdW": 478.4, "RPBE": 403.4}, "spin–orbit_shift_within_those_kJ_per_mol (self-consistent two-component PBE0's)": -13.0, "PBE0-D3(BJ)_entropy_at_298_K_and_1_bar_J_per_mol_K": 230}, "spin": "Reaching the products' lowest spins needs a change of spin, whose crossing wasn't calculated.", "ceiling_on_the_forward_rate_at_300_°C": {"log10_per_s_in_100_Pa_of_N2": {"ωB97M-V": -23.0, "PBE0-D3(BJ)": -24.1, "r²SCAN-D4": -23.2, "ωB97M(2)": -27.2, "CCSD(T)": -24.7}, "in_ωB97M-V": {"at_high_pressure": {"log10_per_s": -23.0, "Arrhenius_energy_kJ_per_mol": 488, "log10_of_the_prefactor_per_s": 21.5}, "log10_of_the_share_of_10_Pa_of_this_reactant_that_this_step_alone_would_split_at_equilibrium": -14.3}}}], "these_channels_together": {"conditions": "10 Pa of the vapour in 100 Pa of N2. In ωB97M-V at 300 °C the fastest is Ir(MeCp)(cod) → IrH(cod) + cyclo[C(CH2)CHCHCHCH], which has the rate of its saddle. It's for single molecules, with no oligomer counted.", "fastest_of_them_at_300_°C": "the same in every method", "log10_of_the_forward_rate_per_s": {"100 °C": {"ωB97M-V": -33.7, "PBE0-D3(BJ)": -31.8, "r²SCAN-D4": -28.9, "ωB97M(2)": -35.3}, "200 °C": {"ωB97M-V": -23.8, "PBE0-D3(BJ)": -21.4, "r²SCAN-D4": -20.0, "ωB97M(2)": -23.7}, "300 °C": {"ωB97M-V": -17.2, "PBE0-D3(BJ)": -15.3, "r²SCAN-D4": -14.2, "ωB97M(2)": -16.8}, "400 °C": {"ωB97M-V": -12.4, "PBE0-D3(BJ)": -10.9, "r²SCAN-D4": -10.0, "ωB97M(2)": -12.2}}, "spread_across_methods_in_powers_of_ten": {"100 °C": 6.4, "200 °C": 3.8, "300 °C": 3.1, "400 °C": 2.4}, "°C_at_which_the_forward_rate_reaches_0.01_per_s": {"ωB97M-V": 760, "PBE0-D3(BJ)": 720, "r²SCAN-D4": 690, "ωB97M(2)": 765}, "°C_at_which_Ir(MeCp)(cod) → IrH(cod) + cyclo[C(CH2)CHCHCHCH]_alone_would_split_1%_of_10_Pa_of_its_reactant_at_equilibrium": {"ωB97M-V": 790, "PBE0-D3(BJ)": 780, "r²SCAN-D4": 720, "ωB97M(2)": "over 800", "CCSD(T)": 760}}, "species": [{"species": "Ir(MeCp)(cod)", "spin_in_ωB97M-V": "singlet", "spins_relaxed_in_DFT": ["singlet"], "in_PBE0-D3(BJ)": {"ligands": [{"ligand": "MeCp", "count": 1, "distances_Å": {"Ir–C": [2.182, 2.233, 2.25, 2.25, 2.277]}, "summed_bond_order": 1.24, "intrinsic_charge_e": -0.36}, {"ligand": "cod", "count": 1, "distances_Å": {"Ir–C": [2.093, 2.097, 2.099, 2.107]}, "summed_bond_order": 2.28, "intrinsic_charge_e": -0.47}], "centre's_charge_e": {"intrinsic": 0.82, "Bader": 0.56}, "dipole_moment_D": 1.29, "highest_filled_level_eV": -5.58, "orbital_gap_eV": 5.38, "zero_point_energy_kJ_per_mol": 775.9, "entropy_at_298_K_J_per_mol_K": 486, "atoms_Å": "Ir 0.000 0.000 0.000; C 0.967 -3.139 0.800; H 1.771 -3.163 0.064; H 0.077 -3.573 0.345; H 1.256 -3.781 1.637; C 0.711 -1.750 1.272; C -0.528 -1.257 1.791; H -1.440 -1.830 1.864; C -0.354 0.088 2.203; H -1.098 0.718 2.661; C 0.995 0.453 1.889; H 1.457 1.406 2.094; C 1.657 -0.698 1.352; H 2.692 -0.757 1.054; C 0.795 1.384 -1.364; H 1.756 1.757 -1.018; C -0.358 1.935 -0.713; H -0.163 2.681 0.054; C -1.700 2.102 -1.387; H -1.678 2.933 -2.104; H -2.420 2.383 -0.614; C -2.160 0.806 -2.049; H -1.885 0.787 -3.106; H -3.250 0.742 -2.025; C -1.568 -0.406 -1.347; H -2.305 -1.066 -0.897; C -0.357 -1.031 -1.790; H -0.293 -2.108 -1.644; C 0.465 -0.532 -2.955; H 1.402 -1.095 -2.958; H -0.029 -0.755 -3.910; C 0.778 0.956 -2.823; H 0.053 1.559 -3.374; H 1.748 1.174 -3.275"}}, {"species": "Ir(cod)", "spin_in_ωB97M-V": "doublet", "spins_relaxed_in_DFT": ["doublet"], "in_PBE0-D3(BJ)": {"ligands": [{"ligand": "cod", "count": 1, "distances_Å": {"Ir–C": [2.07, 2.071, 2.076, 2.076]}, "summed_bond_order": 2.64, "intrinsic_charge_e": -0.36}], "centre's_charge_e": {"intrinsic": 0.36, "Bader": 0.21}, "atoms_Å": "Ir 0.000 0.000 0.000; C 0.192 1.145 1.714; H -0.692 1.752 1.908; C 1.082 1.627 0.702; H 0.813 2.567 0.221; C 2.553 1.288 0.637; H 2.920 1.633 -0.332; H 3.117 1.847 1.394; C 2.853 -0.220 0.781; H 3.769 -0.450 0.233; H 3.060 -0.463 1.826; C 1.726 -1.107 0.283; H 1.967 -1.729 -0.580; C 0.689 -1.591 1.142; H 0.239 -2.546 0.874; C 0.561 -1.226 2.601; H -0.415 -1.584 2.938; H 1.306 -1.759 3.205; C 0.663 0.290 2.877; H 1.694 0.558 3.121; H 0.075 0.526 3.766"}}, {"species": "MeCp", "spin_in_ωB97M-V": "doublet", "in_PBE0-D3(BJ)": {"bond_lengths_Å": {"C–H": [1.08, 1.09], "C–C": [1.35, 1.38, 1.41, 1.45, 1.46, 1.48]}, "atoms_Å": "C 0.000 0.000 0.000; H 0.446 0.921 -0.373; H -1.075 0.029 -0.204; H 0.399 -0.838 -0.580; C 0.255 -0.192 1.443; C 0.974 0.672 2.300; H 1.438 1.600 2.006; C 0.967 0.113 3.557; H 1.430 0.522 4.445; C 0.223 -1.146 3.503; H 0.053 -1.803 4.343; C -0.203 -1.323 2.229; H -0.781 -2.150 1.843"}}, {"species": "Ir(MeCp)", "spin_in_ωB97M-V": "triplet", "spins_relaxed_in_DFT": ["singlet", "triplet", "quintet"], "other_low_spins'_electronic_energies_over_it_kJ_per_mol": {"singlet": {"ωB97M-V": 33.1, "PBE0-D3(BJ)": 25.6, "r²SCAN-D4": 27.5, "ωB97M(2)": 18.7}}, "in_PBE0-D3(BJ)": {"ligands": [{"ligand": "MeCp", "count": 1, "distances_Å": {"Ir–C": [2.084, 2.084, 2.267, 2.267, 2.343]}, "summed_bond_order": 2.12, "intrinsic_charge_e": -0.28}], "centre's_charge_e": {"intrinsic": 0.28, "Bader": 0.1}, "atoms_Å": "Ir 0.000 0.000 0.000; C -0.265 2.720 2.124; H -0.687 3.367 1.354; H -0.678 3.037 3.086; H 0.812 2.882 2.157; C -0.589 1.291 1.865; C -1.747 0.811 1.196; H -2.541 1.423 0.797; C -1.657 -0.612 1.106; H -2.411 -1.277 0.715; C -0.425 -1.012 1.772; H -0.107 -2.025 1.961; C 0.205 0.178 2.251; H 1.140 0.229 2.787"}}, {"species": "cod", "spin_in_ωB97M-V": "singlet", "in_PBE0-D3(BJ)": {"bond_lengths_Å": {"C–H": [1.09, 1.1], "C–C": [1.33, 1.5, 1.53]}, "atoms_Å": "C 0.000 0.000 0.000; H 0.542 -0.604 -0.724; C 0.739 0.800 0.763; H 1.810 0.787 0.573; C 0.301 1.754 1.836; H -0.476 1.320 2.462; H 1.148 1.934 2.502; C -0.153 3.109 1.292; H 0.690 3.571 0.765; H -0.362 3.780 2.135; C -1.325 3.129 0.363; H -1.431 4.064 -0.181; C -2.238 2.197 0.105; H -2.987 2.454 -0.639; C -2.364 0.813 0.674; H -3.401 0.489 0.560; H -2.170 0.803 1.745; C -1.480 -0.214 -0.034; H -1.699 -1.211 0.370; H -1.780 -0.263 -1.087"}}, {"species": "Ir(cyclo[CH2CH2CHCHCH2CHCHCH])(MeCp)", "spin_in_ωB97M-V": "doublet", "spins_relaxed_in_DFT": ["doublet"], "in_PBE0-D3(BJ)": {"ligands": [{"ligand": "MeCp", "count": 1, "distances_Å": {"Ir–C": [2.185, 2.214, 2.221, 2.264, 2.287]}, "summed_bond_order": 1.28, "intrinsic_charge_e": -0.34}, {"ligand": "cyclo[CH2CH2CHCHCH2CHCHCH]", "count": 1, "distances_Å": {"Ir–C": [2.09, 2.103, 2.116, 2.171]}, "summed_bond_order": 2.15, "intrinsic_charge_e": -0.47}], "centre's_charge_e": {"intrinsic": 0.81, "Bader": 0.56}, "atoms_Å": "Ir 0.000 0.000 0.000; C -0.042 -0.868 -3.281; H 0.938 -1.344 -3.252; H -0.198 -0.473 -4.288; H -0.798 -1.636 -3.108; C -0.141 0.221 -2.272; C 0.918 1.029 -1.796; H 1.955 0.936 -2.077; C 0.380 1.972 -0.863; H 0.941 2.738 -0.350; C -1.038 1.785 -0.800; H -1.740 2.373 -0.232; C -1.343 0.674 -1.635; H -2.325 0.259 -1.803; C -0.196 -2.156 0.161; H -0.578 -2.609 -0.751; C 1.047 -2.679 0.636; H 1.526 -3.480 0.086; C 1.833 -1.870 1.612; H 1.607 -2.119 2.656; H 2.898 -2.080 1.487; C 1.581 -0.388 1.351; H 2.472 0.159 1.055; C 0.557 0.375 1.993; H 0.778 1.430 2.140; C -0.404 -0.190 3.010; H 0.098 -0.359 3.971; H -1.170 0.568 3.192; C -1.067 -1.460 2.491; H -0.517 -2.349 2.809; H -2.069 -1.559 2.914; C -1.157 -1.444 0.973; H -2.172 -1.468 0.587"}}, {"species": "H", "spin_in_ωB97M-V": "doublet"}, {"species": "IrH(cod)", "spin_in_ωB97M-V": "singlet", "spins_relaxed_in_DFT": ["singlet"], "in_PBE0-D3(BJ)": {"ligands": [{"ligand": "cod", "count": 1, "distances_Å": {"Ir–C": [2.034, 2.036, 2.141, 2.17]}, "summed_bond_order": 2.43, "intrinsic_charge_e": -0.18}, {"ligand": "H", "count": 1, "distances_Å": {"Ir–H": [1.629]}, "summed_bond_order": 0.69, "intrinsic_charge_e": -0.3}], "centre's_charge_e": {"intrinsic": 0.48, "Bader": 0.39}, "atoms_Å": "Ir 0.000 0.000 0.000; C 0.146 1.669 1.334; H -0.861 1.945 1.649; C 0.551 2.098 0.062; H -0.173 2.659 -0.526; C 2.002 2.285 -0.321; H 2.578 2.558 0.565; H 2.091 3.127 -1.008; C 2.596 1.030 -0.979; H 3.683 0.994 -0.830; H 2.439 1.082 -2.059; C 1.957 -0.245 -0.498; H 2.096 -1.083 -1.177; C 1.739 -0.571 0.892; H 1.723 -1.629 1.139; C 2.190 0.334 2.026; H 2.483 -0.278 2.881; H 3.088 0.877 1.722; C 1.086 1.309 2.458; H 0.490 0.844 3.246; H 1.530 2.209 2.899; H -0.247 -1.523 -0.524"}}, {"species": "cyclo[C(CH2)CHCHCHCH]", "spin_in_ωB97M-V": "singlet", "in_PBE0-D3(BJ)": {"bond_lengths_Å": {"C–H": [1.08], "C–C": [1.34, 1.35, 1.47]}, "atoms_Å": "C 0.000 0.000 0.000; H 0.631 -0.708 0.524; H 0.177 0.136 -1.060; C -0.958 0.679 0.636; C -1.875 1.660 0.051; H -1.878 1.952 -0.988; C -2.681 2.106 1.033; H -3.470 2.838 0.933; C -2.323 1.437 2.288; H -2.811 1.609 3.237; C -1.302 0.590 2.058; H -0.804 -0.052 2.769"}}], "relaxed_again_in_plane_waves": {"method": "From the same search, relaxed in rev-vdW-DF2 with the spin held, and with vibrations by finite differences. Its entropy is harmonic, at 1 bar, with softer modes raised to 50 cm⁻¹.", "species": [{"species": "Ir(MeCp)(cod)", "in_rev-vdW-DF2": {"spin": "singlet", "entropy_at_298_K_J_per_mol_K": 492, "wavenumbers_cm⁻¹_(imaginary_as_negative)": "9 89 110 140 163 168 184 249 269 296 305 324 333 360 395 418 490 506 531 575 584 606 619 682 694 764 774 782 799 817 821 825 838 862 868 886 902 908 957 959 970 989 993 997 1005 1016 1022 1035 1060 1072 1137 1152 1162 1186 1214 1217 1218 1226 1278 1281 1306 1307 1335 1337 1339 1342 1367 1376 1391 1408 1428 1432 1436 1442 1444 1466 1466 2887 2888 2938 2939 2945 2947 2949 2972 2978 2986 2988 2995 3007 3012 3022 3124 3127 3142 3153"}}]}, "notes_on_the_results": {"doubts": ["The energy of Ir(MeCp)(cod) → Ir(cod) + MeCp by ωB97M(2) lies 35 kJ/mol outside the other functionals' 467 to 499 (all electronic). Either side may be wrong."]}, "run_times": ["search over shapes, conformers and spins, with the learned potential OrbMol-v2, 2 runs (33 to 34 atoms): 240 to 415 s each on 16 vCPUs (AMD EPYC).", "rev-vdW-DF2 relaxations and vibrations in plane waves, in the DFT code (34 atoms): 1,997 s on 16 vCPUs (AMD EPYC).", "single points in four functionals in plane waves, in the DFT code, 4 runs (33 to 34 atoms): 89 to 142 s each on 16 vCPUs (AMD EPYC).", "PBE0-D3(BJ) relaxations and vibrations, in the DFT code, 2 runs (33 to 34 atoms): 577 to 916 s each on 16 vCPUs (AMD EPYC).", "single points in four functionals, with PBE0's charges and bond orders, in the DFT code, 3 runs (33 to 34 atoms): 237 to 385 s each on 16 vCPUs (AMD EPYC).", "survey of the ways to fall apart, with the learned potential OrbMol-v2 (34 atoms): 129 s on 16 vCPUs (AMD EPYC).", "PBE0 single points without and with spin–orbit coupling, in the DFT code, 3 runs (33 to 34 atoms): 26 to 137 s each on 16 vCPUs (AMD EPYC).", "CCSD(T) in a triple-zeta basis, and MP2 in a quadruple-zeta one, in the DFT code, 4 runs (21 to 34 atoms): 29 to 173 s each on one H200.", "search over shapes, conformers and spins, with the learned potential OrbMol-v2, 6 runs (12 to 22 atoms): 30 to 125 s each on 4 vCPUs (AMD EPYC).", "PBE0-D3(BJ) relaxations and vibrations, in the DFT code, 4 runs (14 to 22 atoms): 38 to 989 s each on 8 vCPUs (AMD EPYC).", "single points in four functionals, with PBE0's charges and bond orders, in the DFT code, 5 runs (14 to 22 atoms): 87 to 729 s each on 8 vCPUs (AMD EPYC).", "PBE0 single points without and with spin–orbit coupling, in the DFT code, 3 runs (20 to 22 atoms): 6 to 111 s each on 8 vCPUs (AMD EPYC).", "single points in four functionals in plane waves, in the DFT code, 7 runs (1 to 22 atoms): 71 to 163 s each on 8 vCPUs (AMD EPYC).", "PBE0-D3(BJ) relaxations and vibrations, in the DFT code, 3 runs (1 to 13 atoms): 3 to 55 s each on 4 vCPUs (AMD EPYC).", "single points in four functionals, with PBE0's charges and bond orders, in the DFT code, 3 runs (1 to 13 atoms): 4 to 61 s each on 4 vCPUs (AMD EPYC).", "PBE0 single points without and with spin–orbit coupling, in the DFT code, 4 runs (1 to 14 atoms): 4 to 105 s each on 4 vCPUs (AMD EPYC).", "CCSD(T) in a triple-zeta basis, and MP2 in a quadruple-zeta one, in the DFT code, 3 runs (12 to 20 atoms): 19 to 229 s each on 16 vCPUs (AMD EPYC).", "CCSD(T) in a triple-zeta basis, and MP2 in a quadruple-zeta one, in the DFT code, in which at least one calculation stopped for want of memory (14 atoms): 554 s on 16 vCPUs (AMD EPYC).", "CCSD(T) in a triple-zeta basis, and MP2 in a quadruple-zeta one, in the DFT code (14 atoms): 1,141 s on 32 vCPUs (AMD EPYC).", "CCSD(T) in a triple-zeta basis, and MP2 in a quadruple-zeta one, in the DFT code (1 atoms): 2 s on 4 vCPUs (AMD EPYC).", "search for a saddle point, with the learned potential OrbMol-v2 (34 atoms): 403 s on 16 vCPUs (AMD EPYC).", "PBE0-D3(BJ) saddle search and vibrations, in the DFT code (34 atoms): 728 s on 16 vCPUs (AMD EPYC)."]}